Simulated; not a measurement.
{"formula": "Zr6InAl", "space_group": "P4/mmm", "property": "orbital make-up of the electronic states", "method": {"name": "r²SCAN, with Löwdin's projections of the states", "program": "our DFT code", "known_error": "In our tests on 61 crystals, our DFT code and VASP agreed within 0.05 eV on a centre and 1 point on a share nine times in ten, but another choice of orbitals often changes a share by 10 to 60% of itself, and typically moves a centre by 0.1 eV, or by 0.3 for an early metal's d and 0.7 for a metal's p."}, "notes": ["Our DFT code projects the states on free atoms' orbitals, made orthogonal by Löwdin's method, and our own script averages over energy, so counts and shares are approximate.", "A shell's centre is the mean energy of the middle 80% of its filled states, over all its element's atoms, and its marks are the means around their 10% and 90% points. Its count includes its share of the bonds, so a formally empty shell has one too.", "Energies are from the Fermi level, and states are counted down to −17 eV. A shell may have gaps between its marks, so its centre is a mean and needn't be a level. Weight in a distant band can pull a mark far out, and the centre too.", "Densities of states are of both spins, and are converged to about 5%, except beside narrow peaks and in dips. Those at the Fermi level are averaged over about 0.1 eV, so beside a steep edge they take in its tail.", "The rest of the states lies in shells that aren't named, such as most elements' outer s, or in no orbital, as between the atoms. Most metals' empty p shells aren't projected on, so their neighbours' counts and shares take in part of that weight.", "These states are calculated without spin–orbit coupling, which would split In 5p."], "structure": {"cell": {"a": 4.421, "c": 8.847}, "sites": [["Zr", "1a", 0, 0, 0], ["Zr", "1b", 0, 0, 0.5], ["Zr", "4i", 0, 0.5, 0.2565], ["In", "1c", 0.5, 0.5, 0], ["Al", "1d", 0.5, 0.5, 0.5]], "relaxed_in": "r²SCAN", "starting_structure": "a calculated one from the Alexandria database"}, "values": {"filled_shells": {"Zr 4d": {"electrons_per_atom": 3.1, "centre_eV": -1.47, "lower_mark_eV": -3.5, "upper_mark_eV": -0.3}, "In 5s": {"electrons_per_atom": 1.1, "centre_eV": -6.32, "lower_mark_eV": -7.2, "upper_mark_eV": -4.5}, "In 5p": {"electrons_per_atom": 2.5, "centre_eV": -2.34, "lower_mark_eV": -3.9, "upper_mark_eV": -1.0}, "Al 3p": {"electrons_per_atom": 2.4, "centre_eV": -2.24, "lower_mark_eV": -3.7, "upper_mark_eV": -1.0}}, "states_at_the_fermi_level_per_eV_per_atom": 0.69, "mean_states_per_eV_per_atom_in_ranges_from_the_fermi_level": {"−1.5 to 0 eV": 0.93, "−0.3 to 0 eV": 0.87, "0 to 0.3 eV": 0.64, "0 to 1.5 eV": 0.86}, "shares_at_the_fermi_level_percent": {"Zr 4d": 82, "In 5p": 4, "Al 3p": 4, "the rest": 10}, "states_at_the_fermi_level_per_eV_per_atom_of_its_element": {"Zr 4d": 0.76, "In 5s": 0.014, "In 5p": 0.22, "Al 3p": 0.2}}, "ground_state": {"method": "r²SCAN", "program": "our DFT code", "energy_above_hull_meV_per_atom": 0, "magnetic_order": "none"}, "notes_on_the_results": {"notes": ["Within 1.5 eV of the Fermi level the density of states, per eV and atom and averaged over about 0.1 eV, is highest (1.69) at +0.60 eV. It stays above half of that from +0.28 to +0.93 eV. Within 1.5 eV of the Fermi level it is lowest (0.18) at +1.40 eV."]}, "run_times": {"this_property": ["Our DFT code, r²SCAN single point with density of states (8 atoms, 256 k-points, 1,800-point k-mesh for the density of states): 15 s on 16 vCPUs (AMD EPYC)."]}}